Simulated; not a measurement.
{"formula": "TmPt3", "space_group": "Pm-3m", "property": "relaxed structure and ground state", "method": {"name": "revPBE+D3", "program": "our DFT code", "in_general": "The crystal is relaxed with density functional theory in our DFT code, a plane-wave PAW code, using revPBE+D3, with spin. That is revPBE, a GGA functional, with the D3(BJ) correction for dispersion forces. DFT starts from a learned potential's guess (PET-MAD or PET-OMat) where that lies near the starting structure, and from the starting structure too where the guess goes far. A few collinear magnetic orders are tried wherever a moment survives, and the relaxation keeps the starting symmetry unless such an order lowers it. All this is at 0 K, for perfectly ordered crystals, without zero-point energy, spin–orbit coupling or a Hubbard U.", "caveats": ["Holding 4f in the core can leave false steps in formation energy against La and Lu, which keep it in the valence. We haven't measured them in revPBE+D3. A frozen 4f shell overstates the lanthanides' contraction. In our r²SCAN tests against measured cells, insulators' volumes were typically 2% too large with Pr or Nd and 1 to 2% too small with Dy to Tm, against 0.5% too large with Y, La or Lu.", "Our PAW files hold the 4f electrons of Tm in the core, as those of a trivalent ion, so its 4f moments and levels are left out unless a method treats that shell by name."]}, "notes": ["Tm is calculated as trivalent, with its 4f electrons held in the core, so their moment and levels are left out. Its PAW file is pslibrary's, regenerated by Quantum ESPRESSO 7.5's atomic code with an added f projector that was set by agreement with VASP.", "Holding 4f in the core can leave false steps in formation energy against La and Lu, which keep it in the valence. We haven't measured them in revPBE+D3. A frozen 4f shell overstates the lanthanides' contraction. In our r²SCAN tests against measured cells, insulators' volumes were typically 2% too large with Pr or Nd and 1 to 2% too small with Dy to Tm, against 0.5% too large with Y, La or Lu."], "structure": {"cell": {"a": 4.02}, "sites": [["Tm", "1a", 0, 0, 0], ["Pt", "3c", 0, 0.5, 0.5]], "relaxed_in": "revPBE+D3", "starting_structure": "a measured one from the Crystallography Open Database", "before_relaxation": {"space_group": "Pm-3m", "cell": {"a": 4.04}, "sites": [["Tm", "1a", 0, 0, 0], ["Pt", "3c", 0, 0.5, 0.5]]}}, "values": {"volume_Å3_per_atom": 16.25, "density_g_per_cm3": 19.27, "formation_energy_eV_per_atom": -1.071, "band_gap_eV": 0.0, "magnetic_order_without_4f_moments": "none"}, "measured": ["Measured at an unlisted temperature: a = 4.040 Å (Erdmann and Keller, Journal of Solid State Chemistry 7, 40, 1973; COD 1523571). The relaxed volume is 1.5% smaller."], "notes_on_the_results": {"notes": ["Relaxed TmPt₃: space group Pm-3m, 4 atoms in the primitive cell, 16.25 Å³ per atom, 19.27 g/cm³", "Neighbours: Tm has 12 Pt at 2.84 Å [cuboctahedron]. Pt has 4 Tm at 2.84 Å and 8 Pt at 2.84 Å [cuboctahedron].", "Formation energy: −1.071 eV per atom, from hcp Tm (space group P6_3/mmc) and fcc Pt (space group Fm-3m).", "Magnetism: no moments. No lower state came from starting with parallel spins. Tm's 4f moment is left out, since its 4f electrons are held in the core.", "Band gap (revPBE+D3): none, so it is a metal. The density of states at the Fermi level, averaged over about 0.1 eV, is 0.74 per eV per atom."]}, "run_times": {"this_calculation": ["Our DFT code, revPBE+D3 single point, 4 runs (4 atoms): from 1 s (500 k-points, light settings) to 3 s (128 k-points, spin-polarised) on 4 vCPUs (AMD EPYC), summing to 8 s.", "Our DFT code, revPBE+D3 relaxation, 2 runs (4 atoms): 10 s (3,456 k-points, 4 steps) and 16 s (9×9×9 k-mesh, 7 steps) on 4 vCPUs (AMD EPYC).", "Our DFT code, revPBE+D3 single point with band energies (4 atoms, 686 k-points, bands at 140 k-points): 3 s on 4 vCPUs (AMD EPYC).", "s-dftd3, D3 dispersion energies at several volumes (4 atoms): 1 s on 4 vCPUs (AMD EPYC).", "Together these used 2.5 vCPU-minutes."]}}